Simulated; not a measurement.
{"formula": "TlAgZrTe3", "space_group": "P2_1/m", "property": "electric field gradients and quadrupole couplings", "method": {"name": "r²SCAN+rVV10", "program": "dft", "known_error": "In our tests on 74 crystals, 83 quadrupole couplings of various elements lay typically 10% from the measured ones, and within 25% four times in five, though small ones can be far off."}, "notes": ["The gradients are for atoms at rest. Vzz is the tensor's principal value of largest size. A coupling is the size of eQVzz/h, for the isotope's tabulated quadrupole moment Q (Stone, IAEA, INDC(NDS)-0833, 2021). A site's number counts its element's sites in the structure's order.", "Spin–orbit coupling is left out, which can move the gradients at and beside Tl and Te. In our tests it moved some heavy elements' by next to nothing, and Bi's in Bi₂Se₃ by over half.", "We haven't compared a gradient at Tl with measurement, so the known error doesn't cover it.", "The remaining notes are on the crystal's structure and ground state.", "The ground state's two gaps alone don't show whether spin–orbit coupling has inverted the bands.", "r²SCAN+rVV10 puts Cu's and Ag's filled d levels too high, so such a compound's gap is typically 0.6 to 1.1 eV too narrow, and can close.", "With spin–orbit coupling a gap in r²SCAN+rVV10 is usually too narrow, unless the bands are inverted, so it needn't be nearer the real one than the gap without."], "structure": {"cell": {"a": 8.537, "b": 4.171, "c": 10.653, "beta": 109.28}, "sites": [["Tl", "2e", 0.2371, 0.25, 0.2069], ["Ag", "2e", 0.4271, 0.25, 0.8993], ["Zr", "2e", 0.7993, 0.25, 0.3299], ["Te", "2e", 0.4234, 0.25, 0.6382], ["Te", "2e", 0.7765, 0.25, 0.0575], ["Te", "2e", 0.9421, 0.25, 0.6269]], "relaxed_in": "r²SCAN+rVV10", "starting_structure": "a calculated one from the Alexandria database"}, "values": {"sites": {"Tl": {"Vzz_1e21_V_per_m2": 6.54, "asymmetry": 0.22}, "Ag": {"Vzz_1e21_V_per_m2": -0.74, "asymmetry": 0.51}, "Zr": {"Vzz_1e21_V_per_m2": -4.01, "asymmetry": 0.2, "Vzz_axis": "at 26° to its shortest bond (to Te)", "isotope": "91Zr", "quadrupole_coupling_size_MHz": 17.0, "highest_NQR_line_MHz": 5.07}, "Te1": {"Vzz_1e21_V_per_m2": 16.3, "asymmetry": 0.21}, "Te2": {"Vzz_1e21_V_per_m2": 17.3, "asymmetry": 0.59}, "Te3": {"Vzz_1e21_V_per_m2": -3.77, "asymmetry": 0.74}}}, "ground_state": {"method": "r²SCAN+rVV10", "program": "dft", "energy_above_hull_meV_per_atom": 0, "magnetic_order": "none"}, "run_times": {"this_property": ["r²SCAN+rVV10 single point with electric field gradients (12 atoms, 120 k-points): 8 s on 16 vCPUs (AMD EPYC)."]}}